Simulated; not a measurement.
{"formula": "Ge3N4", "space_group": "Fd-3m", "property": "an insulator's optical gap, which is its quasiparticle gap less the exciton's binding", "method": {"name": "G₀W₀ with the Wannier–Mott model, starting from the crystal as relaxed in r²SCAN", "program": "dft", "as_run": ["Optical gap by G₀W₀, with the Wannier–Mott model in place of the Bethe–Salpeter equation, in the DFT code, from r²SCAN's states on its structure from r²SCAN. Spin–orbit coupling, phonons and the ions' screening are left out."], "by_quantity": ["optical gap: G₀W₀ and the Wannier–Mott model, for the lowest exciton, which may be dark or indirect; with the binding by the Wannier–Mott model"], "in_general": "The lowest singlet exciton's binding energy is taken off G₀W₀'s gap from r²SCAN, which copper can make 1 eV too low. Spin–orbit coupling, phonons and the ions' screening are left out. The result missed 45 measured optical gaps above 3 eV by 0.4 eV on average, against HSE06's 0.8. It was 0.3 eV too high in d⁰ and f⁰ oxides under 5 eV, probably partly because our basis is incomplete, and averaged 0.3 too low above 5 eV. The DFT code calculates the quasiparticle levels and solves the equation. Our own scripts extrapolate both in k-points and basis, subtract the binding from the gap, and use the Wannier–Mott formula for an exciton that is too wide.", "caveats": ["No parameter was fitted to measurement, but r²SCAN is G₀W₀'s usual start here because it came nearest to measured gaps in tests, which may have included this crystal."]}, "notes": ["Optical gap by G₀W₀, with the Wannier–Mott model in place of the Bethe–Salpeter equation, in the DFT code, from r²SCAN's states on its structure from r²SCAN. Spin–orbit coupling, phonons and the ions' screening are left out."], "caution": "Some of these results are doubtful; see the notes after them.", "values": {"optical_gap_by_G₀W₀_and_the_Wannier–Mott_model_in_eV": "3.5 (with the binding by the Wannier–Mott model)", "energy_of_the_lowest_direct_exciton_by_G₀W₀_and_the_Wannier–Mott_model_in_eV": 3.57, "excess_of_the_least_direct_gap_over_the_band_gap_by_G₀W₀_before_the_exciton_in_eV": 0.07, "binding_energy_of_the_exciton_that_the_optical_gap_counts_in_eV": "0.09 (by the Wannier–Mott model)", "band_gap_by_G₀W₀_before_the_exciton_in_eV": 3.59, "is_found_to_have_a_dark_or_weak_lowest_exciton_with_no_bright_line_within_0.4_eV_(counted_as_no_if_its_brightness_isn't_calculated)": false}, "structure": {"origin_choice": 2, "cell": {"a": 8.215}, "sites": [["Ge", "8a", 0.125, 0.125, 0.125], ["Ge", "16d", 0.5, 0.5, 0.5], ["N", "32e", 0.2581, 0.2581, 0.2581]], "relaxed_in": "r²SCAN", "starting_structure": "a calculated one from the Materials Project"}, "notes_on_the_results": {"notes": ["Band gap by G₀W₀: 3.59 eV, indirect, from a point near k = (0.5, 0.5, 0) to Γ. The least direct gap is 3.66 eV, at Γ. Here k is in the reciprocal axes of the conventional cell.", "The exciton is too wide for the equation's k-meshes, so its binding there isn't settled. The Wannier–Mott model stands in, with r²SCAN's masses and an electronic permittivity of 6.31 by perturbation theory. It gives a binding energy of 0.09 eV. The exciton's brightness isn't calculated.", "Optical gap: 3.50 eV, with a numerical error of about 0.08 eV. The binding energy is taken off the band gap, which lies a little under the least direct one."], "on_the_method": {"caveats": ["The exciton is too wide for the equation's k-meshes, so its binding there isn't settled. The Wannier–Mott model stands in, with r²SCAN's masses and an electronic permittivity of 6.31 by perturbation theory. It gives a binding energy of 0.09 eV."], "uncertainty_of_the_calculation": {"optical gap": "0.08 eV"}}}, "run_times": {"this_calculation": ["G₀W₀@r²SCAN quasiparticle energies with their ground state, 6 runs (14 atoms): from 4 s (4 k-points, 377 bands, 100 eV screening cutoff) to 26 s (4 k-points, 1,382 bands, 260 eV screening cutoff) on 4 vCPUs (AMD EPYC), summing to 72 s.", "r²SCAN single point with band energies, 3 runs (14 atoms): from 4 s (4×4×4 k-mesh, bands at 4 k-points) to 7 s (7×7×7 k-mesh, bands at 53 k-points) on 4 vCPUs (AMD EPYC), summing to 15 s.", "r²SCAN DFPT permittivity and Born charges with their ground state (14 atoms, 6×6×6 k-mesh, 8×8×8 k-mesh for the field's response in a reduced basis): 85 s on 16 vCPUs (Intel Xeon).", "BSE@r²SCAN singlet and triplet excitons with their ground state and RPA screening, 4 runs (14 atoms, 8 valence and 5 conduction bands, 111 empty bands in the screening, 50 eV screening cutoff): from 22 s (4×4×4 k-mesh) to 11 min (9×9×9 k-mesh) on 16 vCPUs (AMD EPYC), summing to 15 min.", "Together these used 4.4 vCPU-hours."]}}